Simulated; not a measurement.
{"formula": "Sr3BiAs", "space_group": "Pmmn", "property": "orbital make-up of the electronic states", "method": {"name": "r²SCAN+rVV10, with Löwdin's projections of the states", "program": "our DFT code", "known_error": "In our tests on 61 crystals, our DFT code and VASP agreed within 0.05 eV on a centre and 1 point on a share nine times in ten, but another choice of orbitals often changes a share by 10 to 60% of itself, and typically moves a centre by 0.1 eV, or by 0.3 for an early metal's d and 0.7 for a metal's p."}, "notes": ["Our DFT code projects the states on free atoms' orbitals, made orthogonal by Löwdin's method, and our own script averages over energy, so counts and shares are approximate.", "A shell's centre is the mean energy of the middle 80% of its filled states, over all its element's atoms, and its marks are the means around their 10% and 90% points. Its count includes its share of the bonds, so a formally empty shell has one too.", "Energies are from the valence-band top, and states are counted down to −17 eV. A shell may have gaps between its marks, so its centre is a mean and needn't be a level. Weight in a distant band can pull a mark far out, and the centre too.", "The shares of the highest filled and the lowest empty state are means over any states that are degenerate with them. Those within 0.3 eV can differ, since a flatter band nearby can outweigh that state.", "The rest of the states lies in shells that aren't named, such as most elements' outer s, or in no orbital, as between the atoms. Most metals' empty p shells aren't projected on, so their neighbours' counts and shares take in part of that weight.", "The empty d shell of Sr is projected on for the shares, and not for the counts.", "The d shell of Sr is wide enough to take in part of the neighbours' states, so its weight in the filled states can be too high.", "These states are calculated without spin–orbit coupling, which would split Bi 6p.", "The remaining notes are on the crystal's structure and ground state.", "Without spin–orbit coupling, the gap in r²SCAN+rVV10 of a compound of Pb, Bi or Po can be far wider than the real one, as it is in PbTe and Bi₂Te₃.", "With spin–orbit coupling a gap in r²SCAN+rVV10 is usually too narrow, so it needn't be nearer the real one than the gap without."], "caution": "The crystal's structure or ground state is in some doubt; see the notes after the results.", "structure": {"origin_choice": 2, "cell": {"a": 4.816, "b": 7.645, "c": 9.748}, "sites": [["Sr", "2a", 0.25, 0.25, 0.0714], ["Sr", "4e", 0.25, 0.012, 0.6596], ["Bi", "2b", 0.25, 0.75, 0.1524], ["As", "2a", 0.25, 0.25, 0.3938]], "relaxed_in": "r²SCAN+rVV10", "starting_structure": "a guess, made by putting other elements into another crystal's structure, and relaxing or resizing it with learned potentials"}, "values": {"filled_shells": {"Bi 6s": {"electrons_per_atom": 1.8, "centre_eV": -9.6, "lower_mark_eV": -9.8, "upper_mark_eV": -9.4}, "Bi 6p": {"electrons_per_atom": 4.9, "centre_eV": -0.98, "lower_mark_eV": -2.1, "upper_mark_eV": -0.4}, "As 4s": {"electrons_per_atom": 1.8, "centre_eV": -9.39, "lower_mark_eV": -9.5, "upper_mark_eV": -9.3}, "As 4p": {"electrons_per_atom": 5.0, "centre_eV": -1.35, "lower_mark_eV": -2.2, "upper_mark_eV": -0.6}}, "shares_within_0.3_eV_of_the_valence_band_top_percent": {"Bi 6p": 57, "Sr 4d": 21, "As 4p": 19, "the rest": 3}, "shares_within_0.3_eV_of_the_conduction_band_bottom_percent": {"Sr 4d": 75, "Bi 6p": 3, "As 4p": 2, "As 4s": 1, "the rest": 19}, "shares_of_the_highest_filled_state_percent": {"Bi 6p": 58, "As 4p": 25, "Sr 4d": 13, "the rest": 4}, "shares_of_the_lowest_empty_state_percent": {"Sr 4d": 70, "Bi 6p": 7, "the rest": 23}}, "ground_state": {"method": "r²SCAN+rVV10", "program": "our DFT code", "energy_above_hull_meV_per_atom": 0, "magnetic_order": "none"}, "notes_on_the_results": {"notes": ["The remaining notes are on the crystal's structure and ground state.", "Learned potentials relaxed some other structures of this formula and put them higher, and DFT didn't calculate them, so one may still be lower."]}, "run_times": {"this_property": ["Our DFT code, r²SCAN+rVV10 single point with density of states, 2 runs (10 atoms, 60 k-points, 576-point k-mesh for the density of states): 28 to 32 s each on 16 vCPUs (AMD EPYC).", "Of these, the runs added for the analysis of the shells (methods run: r²SCAN+rVV10) used 8.5 vCPU-minutes.", "Of these, the runs added for the analysis of the band edges (methods run: r²SCAN+rVV10) used 7.5 vCPU-minutes.", "A calculation may also rest on runs that weren't added for it."]}}